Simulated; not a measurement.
{"formula": "AgRhF6", "space_group": "Fm-3m", "property": "effective masses", "method": {"name": "r²SCAN without spin–orbit coupling or phonons, as the bare bands' conductivity masses, averaged over each edge's carriers at 300 K", "program": "The DFT code and BoltzTraP2 26.3.1", "known_error": "Our tests don't cover masses that fail their checks, or that are from a gap under 0.1 eV."}, "notes": ["The remaining notes are on the crystal's structure and ground state.", "r²SCAN can choose the wrong magnetic order, or give one to a crystal that really has none."], "caution": "Some of these results are doubtful; see the notes after them.", "values": {"electron_mass_mₑ": null, "hole_mass_mₑ": null}, "structure": {"cell": {"a": 8.369}, "sites": [["Ag", "4a", 0, 0, 0], ["Rh", "4b", 0.5, 0.5, 0.5], ["F", "24e", 0.2746, 0, 0]], "relaxed_in": "r²SCAN", "starting_structure": "a calculated one from the Open Quantum Materials Database"}, "ground_state": {"method": "r²SCAN", "program": "dft", "energy_above_hull_meV_per_atom": 63, "magnetic_order": "ferromagnetic", "kind_of_order_is_decided_in_this_method": false}, "notes_on_the_results": {"notes": ["Carrier masses, by BoltzTraP2 on the DFT code's bands in r²SCAN without spin–orbit coupling, whose gap is 0.07 eV. They are averaged over the carriers in all of a band edge's valleys at 300 K, with one relaxation time, and over magnetic domains. The figures in these notes are only a guide, and aren't given as values.", "Electrons, whose edge lies at L: 7.06 mₑ in all directions. Their density-of-states mass, that of one band with both spins which would hold as many carriers as all their valleys do, is 7.17 mₑ. At the edge's own wavevector, the next band of its spin lies 0.03 eV higher. Among the states within 0.1 eV of the edge, that vertical distance falls to zero. The other spin's edge lies about 1.63 eV higher.", "Holes, whose edge lies at L: 1.08 mₑ in all directions. Their density-of-states mass, that of one band with both spins which would hold as many carriers as all their valleys do, is 7.60 mₑ. At the edge's own wavevector, the next band of its spin lies 0.01 eV lower. Among the states within 0.1 eV of the edge, that vertical distance falls to zero. The other spin's edge lies about 0.05 eV lower.", "With a gap under 0.1 eV the masses are unsure, since a slight error in the levels could close it, or change a light mass greatly.", "The remaining notes are on the crystal's structure and ground state.", "The crystal lies 63 meV per atom above another structure of this formula, one from Alexandria in space group R-3.", "The magnetic order is undecided, since the lowest states are too close to rank with confidence.", "A distortion to a lower symmetry strains the crystal by up to 1.5%, which is averaged out in the structure that is given.", "Without a U, the gap in r²SCAN of a compound with moments on an open d shell can be several times too narrow.", "The ground state leaves out spin–orbit coupling, which is strong on Rh, and can change or remove the moments, and with them the order and any gap."]}, "run_times": {"this_property": ["r²SCAN single point with band energies (8 atoms, 7×7×7 k-mesh, bands at 44 k-points, spin-polarised): 19 s on 4 vCPUs (AMD EPYC).", "r²SCAN single point with band energies, 5 runs (8 atoms, 7×7×7 k-mesh, spin-polarised): from 11 s (bands at 260 k-points) to 17 s (bands at 320 k-points) on 16 vCPUs (AMD EPYC), summing to 68 s.", "BoltzTraP2, band interpolation and Boltzmann transport (8 atoms, 7 bands, 798 irreducible k-points): 38 s on 4 vCPUs (AMD EPYC).", "Together these used 22 vCPU-minutes."]}}